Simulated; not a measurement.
{"compound": "Zr(C17H16)(Me)2", "formula": "C19H22Zr", "g_per_mol": 341.6, "ligands_with_charges_guessed_from_their_bond_lengths": {"C17H16": "CC(C)(c1ccc[cH-]1)c1cc[c-]2ccccc12, bound by 10 C", "Me": "[CH3-], bound by 1 C"}, "crystal": "The start is a measured structure (at 198 K, Joachim W. Strauch et al., 2004, doi:10.1021/ja035739y; COD 4112248). As it's used here, it's in P-1 and is made of molecules, with 2 C19H22Zr in a primitive cell.", "method": "Plane-wave PAW DFT in VASP 6.6.1, at 520 eV, without spin–orbit coupling. rev-vdW-DF2 relaxed the crystal, with its cell and in its starting symmetry unless a mode at Γ proved clearly unstable, and the free molecule. r²SCAN-D4, r²SCAN+rVV10 and, in all but the dearest crystals, PBE0-D4 are single points on those structures. The compound is taken to stay this crystal and to evaporate whole: melting, other crystal forms, the loss of a ligand and decomposition weren't calculated, so a value doesn't show that it can be sublimed. Each molecule is in a cube that keeps it over 9 Å from its images, with a dipole correction. The crystal's k-mesh is 2×2×2 for its energies, in a primitive cell of 7.5×7.5×13.6 Å. PBE0's exact exchange is cut off at 7 Å in both phases. No larger or smaller molecule was tried in the vapour. Its vibrations weren't calculated, so it has no vapour pressure, and the crystal's stability is untested.", "known_errors": ["In a check against measurements, rev-vdW-DF2 met our marks for enthalpies and temperatures, but missed our mark for changes between like compounds. They're mostly halides, carbonyls, cyclopentadienyls and β-diketonates, with no amide or alkoxide. Some vibrations, single points and gases' shapes were redone after its first scores.", "On 69 measured crystals the enthalpy's mean error was 13% in rev-vdW-DF2, 13% in r²SCAN-D4, 19% in r²SCAN+rVV10 and 11% in PBE0-D4, with biases of +8%, +3%, +17% and +3%. Part of that is the measurements', as two of one compound differ by 13% on average, in the 39 that have several. In rev-vdW-DF2 the change between 92 like pairs was off by 14 kJ/mol (81% of its mean size), with the right sign in 40 of the 53 changes of 10 kJ/mol or more.", "On 29, the kelvins at which a measured pressure is reached were off by 8%, 12%, 8% and 12%, in that order of methods, and the pressures by a mean 1.0, 1.6, 1.0 and 1.7 powers of ten. For the 16 metal-organics, hypothetical packings included, log10 of the calculated pressure over the measured one averaged +1.2, +1.9, +0.1 and +2.4, and 9 M(acac)3's entropies of sublimation were 12 to 20% too high, which r²SCAN+rVV10's high enthalpies offset.", "Hypothetical packings were off by 24% in 25 enthalpies and 15% in 6 temperatures, in rev-vdW-DF2. The worst temperature, ZrBr4's, was off by -44%.", "A second DFT program, our DFT code, repeated 44 early crystals' static energies on the same structures. It differed by a mean 1.5% in r²SCAN+rVV10, but was always lower in rev-vdW-DF2: by 4 to 7% for compounds with carbon, and by up to 18% for halides.", "In small crystals, 680 eV (six tested) or finer grids (five) moved the static energies by 0.6% at most. Another 3 Å on the least vacuum and the mesh's least repeat (eleven) moved them by up to 0.3%, or 2% in SbI3. A larger cell for the vibrations moved six crystals' entropies by up to 1.6%, and their lowest optical modes by up to 7%, but in 39 whose first cell had forces of over 0.04 eV/Å it moved the entropy by up to 6%, and in 17 of those a low mode by 10 to 58%. ", "For a random 30 early molecules of over 35 atoms, a longer search of the gas's shapes, from another seed, gained at most 0.6 kJ/mol (0.3% of the static energy). "], "spin": {"net_unpaired_electrons": "0", "about": "No other spin of the crystal's own molecule was calculated."}, "sublimation": [{"change": "Zr(C17H16)(Me)2, crystal → Zr(C17H16)(Me)2, gas", "static_energy_kJ_per_mol": {"rev-vdW-DF2": 127.1, "r²SCAN-D4": 112.0, "r²SCAN+rVV10": 132.0, "PBE0-D4": 108.5, "range": "23.5 kJ/mol, 20% of their mean size"}, "enthalpy_at_298_K_kJ_per_mol_guessed_as_2RT_less": {"rev-vdW-DF2": 122.2, "r²SCAN-D4": 107.0, "r²SCAN+rVV10": 127.1, "PBE0-D4": 103.5, "range": "23.6 kJ/mol, 21% of their mean size"}}], "parts_of_the_first_static_energy_kJ_per_mol": {"parting_the_rigid_molecules_in_rev-vdW-DF2": 129.0, "their_relaxing_in_the_gas_in_rev-vdW-DF2": -1.9, "the_D4_term_of_r²SCAN-D4": 71.0, "the_D4_term_of_PBE0-D4": 114.4}, "in_rev-vdW-DF2": {"mean_bonds_Å": {"measured": {"Zr–C": 2.484}, "relaxed_crystal": {"Zr–C": 2.489}, "gas": {"Zr–C": 2.49}}, "crystal": {"density_g_per_cm3": 1.507, "short_contacts_between_molecules_Å": {"C···H": 2.57, "H···H": 2.15, "C···C": 3.42}, "space_group": "P-1", "hall_symbol": "-P 1", "cell_Å_and_degrees": [7.46, 7.526, 13.641, 84.643, 88.131, 80.861], "fractional_sites": "Zr 0.3077 0.5071 0.2070; C 0.7188 0.0694 0.1292; C 0.7240 0.0497 0.2337; C 0.5593 0.1386 0.0817; C 0.5723 0.0998 0.2915; C 0.2608 0.1563 0.4698; C 0.9547 0.2710 0.4030; C 0.1583 0.2758 0.3856; C 0.1254 0.6911 0.0974; C 0.5943 0.5506 0.1604; C 0.1944 0.7654 0.3138; C 0.3733 0.6982 0.3448; C 0.2173 0.2555 0.1099; C 0.0876 0.6247 0.3343; C 0.3781 0.5155 0.3839; C 0.1099 0.2721 0.1968; C 0.3991 0.1863 0.1384; C 0.4029 0.1666 0.2457; C 0.2002 0.4692 0.3793; C 0.2201 0.2223 0.2820; H 0.8431 0.0298 0.0867; H 0.8525 0.9944 0.2692; H 0.5542 0.1559 0.0014; H 0.5828 0.0824 0.3714; H 0.4042 0.1730 0.4724; H 0.2543 0.0127 0.4627; H 0.1967 0.1930 0.5406; H 0.9105 0.3256 0.4735; H 0.9293 0.1302 0.4065; H 0.8698 0.3493 0.3447; H 0.1472 0.8332 0.0970; H 0.9799 0.6871 0.1140; H 0.1549 0.6475 0.0226; H 0.6275 0.5034 0.0866; H 0.6986 0.4775 0.2114; H 0.6046 0.6962 0.1572; H 0.1483 0.9003 0.2790; H 0.4881 0.7719 0.3378; H 0.1682 0.2837 0.0348; H 0.9454 0.6331 0.3153; H 0.4991 0.4258 0.4111; H 0.9651 0.3244 0.1976"}, "gas": {"Zr(C17H16)(Me)2": {"search": "The learned potential OrbMol-v2 relaxed 16 shaken starts, with any groups turned, and no other isomer tried. DFT relaxed the shape that it has in the crystal's start, and the potential's lowest. They ended within 0.3 kJ/mol.", "ligand_atoms_at_bonding_distance": "Zr has 12 C", "dipole_D": 1.69, "structure_Å": "Zr -0.346 -0.845 0.394; C -2.295 0.930 -3.005; C -1.943 2.070 -2.237; C -1.512 -0.203 -2.981; C -0.815 2.093 -1.444; C 1.789 2.878 0.458; C 3.385 0.990 0.640; C 1.899 1.348 0.499; C -0.049 -3.089 0.593; C -2.591 -0.658 0.173; C 0.113 -0.931 2.920; C -0.858 0.078 2.742; C 0.639 -1.229 -1.962; C 1.296 -0.528 2.238; C -0.282 1.103 1.942; C 1.628 -0.685 -1.113; C -0.344 -0.219 -2.180; C 0.037 0.951 -1.399; C 1.069 0.747 1.639; C 1.277 0.645 -0.722; H -3.195 0.958 -3.623; H -2.580 2.956 -2.281; H -1.776 -1.082 -3.573; H -0.568 2.999 -0.893; H 0.756 3.234 0.541; H 2.215 3.270 -0.479; H 2.350 3.308 1.303; H 3.791 1.440 1.559; H 3.949 1.381 -0.221; H 3.563 -0.092 0.694; H -0.600 -3.483 1.466; H 0.999 -3.420 0.691; H -0.460 -3.575 -0.312; H -2.867 -1.374 -0.625; H -2.972 0.331 -0.127; H -3.108 -0.965 1.099; H -0.011 -1.855 3.478; H -1.872 0.075 3.134; H 0.654 -2.219 -2.412; H 2.208 -1.116 2.166; H -0.803 1.994 1.596; H 2.498 -1.233 -0.757"}}}, "run_times": ["r²SCAN single point on a molecule, to choose its spin, in VASP (42 atoms): 69 s on 16 vCPUs (Intel Xeon).", "rev-vdW-DF2 relaxation of a crystal and its cell in VASP (84 atoms): 1,197 s on 16 vCPUs (AMD EPYC).", "single points on a crystal, up to r²SCAN+rVV10, in VASP (84 atoms): 415 s on 16 vCPUs (AMD EPYC).", "single points on a crystal, up to PBE0, in VASP (84 atoms): 2,472 s on 16 vCPUs (AMD EPYC).", "rev-vdW-DF2 single point on a molecule in its crystal's shape, in VASP (42 atoms): 100 s on 16 vCPUs (AMD EPYC).", "a search of a molecule's shapes, with the learned potential OrbMol-v2 (42 atoms): 89 s on 8 vCPUs (AMD EPYC).", "rev-vdW-DF2 relaxation of a molecule in VASP, 2 runs (42 atoms): 789 to 1,030 s each on 16 vCPUs (AMD EPYC).", "single points on a molecule, up to r²SCAN+rVV10, in VASP (42 atoms): 344 s on 16 vCPUs (AMD EPYC).", "single points on a molecule, up to PBE0, in VASP (42 atoms): 188 s on 16 vCPUs (AMD EPYC)."]}